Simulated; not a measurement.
{"formula": "Mg8Ir2Ag", "space_group": "C2/m", "property": "optical response and colour of a metal", "method": {"name": "r²SCAN", "program": "dft", "known_error": "In our tests on 21 metals, its reflectance near 633 nm missed the measured one by 4 percentage points in the median, but by 19 to 28 in copper, TiN and AuAl₂, and in an earlier test by 38 in VN."}, "notes": ["The spectrum is that of independent particles, without local fields or spin–orbit coupling. The free electrons' damping isn't calculated, but taken as 0.1 eV. The transitions between bands are smeared by 0.1 eV, and their lifetimes, which would smooth peaks and dips, are left out.", "A reflectance is a flat surface's at normal incidence, and the colour is that of its mirror reflection in daylight. They and ε are means over polarisations. The film is free-standing and has that mean ε, and the sunlight is AM1.5G. The sphere is far smaller than the wavelength, and a value for a range is a mean over photon energy.", "The lowest plasmon is taken as the first energy at which ε₁ rises through zero with an ε₂ under 2, or under 5 if that zero is sharp. The strongest peak of energy loss can lie far higher. Over 8 eV ε₁ often grazes zero, so the plasmon can be many eV wide, and another zero could have counted. Its energy hasn't been tested against measurement."], "values": {"unscreened_plasma_energy_of_free_electrons_eV": 4.78, "least_unscreened_plasma_energy_over_polarisations_eV": 4.44, "polarisation_of_plasmon_and_onset": "in the direction in which the crystal conducts best", "lowest_plasmon_eV": 12.77, "interband_onset_eV": null, "reflectance_percent": {"450 nm": 60, "550 nm": 62, "633 nm": 60, "650 nm": 60}, "permittivity_at_633_nm": {"ε1": -5.8, "ε2": 21}, "interband_ε2": {"0.5 eV": 59, "0.75 eV": 50, "1 eV": 36, "1.25 eV": 30, "1.5 eV": 22, "2 eV": 20, "3 eV": 11, "5 eV": 3.7}, "plasmonic_quality_−ε1/ε2_at_633_nm": 0.28, "colour_CIELAB": {"L*": 83, "a*": -1, "b*": 1, "C*": 2}, "sunlight_absorbed_by_an_opaque_piece_percent": 34, "daylight_through_a_10_nm_film_percent": 23, "width_of_hyperbolic_range_eV": 0.0, "absorption_of_a_small_sphere_in_water_um2_per_um3": {"400 to 700 nm": 17, "700 to 1350 nm": 5.0}, "mean_interband_ε2_from_800_to_2500_nm": 38}, "structure": {"cell": {"a": 14.552, "b": 4.402, "c": 6.75, "beta": 111.74}, "sites": [["Mg", "4i", 0.1203, 0, 0.4571], ["Mg", "4i", 0.1779, 0, 0.9182], ["Mg", "4i", 0.3333, 0, 0.7635], ["Mg", "4i", 0.4629, 0, 0.2647], ["Ir", "4i", 0.2924, 0, 0.3351], ["Ag", "2a", 0, 0, 0]], "relaxed_in": "r²SCAN", "starting_structure": "a calculated one from the Alexandria database"}, "ground_state": {"method": "r²SCAN", "program": "dft", "energy_above_hull_meV_per_atom": 44, "magnetic_order": "none"}, "notes_on_the_results": {"notes": ["The free electrons' plasma energy is 4.78 eV (5.1 along b, 4.8 nearly perpendicular to the ab plane and 4.4 at 6° from a). The plasmon is given for light polarised in the direction in which the crystal conducts best. With the transitions between bands, the lowest plasmon lies at 12.77 eV, where that polarisation's ε₁ rises through zero and ε₂, with the free electrons' part, is 0.86.", "For light polarised in the direction in which the crystal conducts best, the ε₂ of the transitions between bands is already over 1 at 0.3 eV, the lowest energy that is looked at, so no onset is given. A clear window, in which it stays under 1 just above the plasmon, is looked for only where the plasmon lies under 5 eV.", "At 633 nm, depending on the polarisation, the reflectance runs from 59 to 61%, a contrast of 3 points by the unrounded values.", "The absorption of a small sphere of it in water has no strong, clear peak between 0.5 and 5 eV, but rises to 138 μm² per μm³ by 5 eV. The sphere's plasmon needs ε₁ near −3.5 and a small ε₂."]}, "run_times": {"this_property": ["r²SCAN single point with independent-particle optics (11 atoms, 320 k-points, 80-point k-mesh for the optics, 137 bands, k·p interpolation between the k-points): 30 s on 16 vCPUs (AMD EPYC)."]}}